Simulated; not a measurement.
{"formula": "Cs2Li2CeSe4", "space_group": "C2/m", "property": "orbital make-up of the electronic states", "method": {"name": "r²SCAN+rVV10, with Löwdin's projections of the states", "program": "our DFT code", "known_error": "In our tests on 61 crystals, our DFT code and VASP agreed within 0.05 eV on a centre and 1 point on a share nine times in ten, but another choice of orbitals often changes a share by 10 to 60% of itself, and typically moves a centre by 0.1 eV, or by 0.3 for an early metal's d and 0.7 for a metal's p."}, "notes": ["Our DFT code projects the states on free atoms' orbitals, made orthogonal by Löwdin's method, and our own script averages over energy, so counts and shares are approximate.", "A shell's centre is the mean energy of the middle 80% of its filled states, over all its element's atoms, and its marks are the means around their 10% and 90% points. Its count includes its share of the bonds, so a formally empty shell has one too.", "Energies are from the valence-band top, and states are counted down to −12 eV, or −17 for Cs 5p, Ce 5d and Se 4p. A shell may have gaps between its marks, so its centre is a mean and needn't be a level. Weight in a distant band can pull a mark far out, and the centre too.", "The shares of the highest filled and the lowest empty state are means over any states that are degenerate with them. Those within 0.3 eV can differ, since a flatter band nearby can outweigh that state.", "The rest of the states lies in shells that aren't named, such as most elements' outer s, or in no orbital, as between the atoms. Most metals' empty p shells aren't projected on, so their neighbours' counts and shares take in part of that weight.", "The empty d shell of Cs isn't projected on, so the other atoms' shares take in part of that weight.", "The d shell of Ce is wide enough to take in part of the neighbours' states, so its weight in the filled states can be too high.", "These states are calculated without spin–orbit coupling, which would split Ce 4f, Cs 5p and Se 4p.", "The remaining notes are on the crystal's structure and ground state.", "r²SCAN leaves the 4f electron of trivalent Ce at the Fermi level, which can make an insulator a metal. A partly filled 4f shell has several states in r²SCAN, and a calculation can end in one that is up to 0.1 eV per atom above the lowest."], "caution": "The crystal's structure or ground state is in some doubt; see the notes after the results.", "structure": {"cell": {"a": 15.66, "b": 4.34, "c": 8.169, "beta": 108.72}, "sites": [["Cs", "4i", 0.1392, 0, 0.5629], ["Li", "4i", 0.3196, 0, 0.0138], ["Ce", "2a", 0, 0, 0], ["Se", "4i", 0.1908, 0, 0.1524], ["Se", "4i", 0.4829, 0, 0.2217]], "relaxed_in": "r²SCAN+rVV10", "starting_structure": "a calculated one from the Alexandria database"}, "values": {"filled_shells": {"Cs 5p": {"electrons_per_atom": 6.0, "centre_eV": -8.03, "lower_mark_eV": -8.3, "upper_mark_eV": -7.8}, "Ce 5d": {"electrons_per_atom": 2.1, "centre_eV": null, "lower_mark_eV": null, "upper_mark_eV": -1.1}, "Ce 4f": {"electrons_per_atom": 1.0, "centre_eV": -0.68, "lower_mark_eV": -1.3, "upper_mark_eV": -0.3}, "Se 4p": {"electrons_per_atom": 4.9, "centre_eV": -1.25, "lower_mark_eV": -2.2, "upper_mark_eV": -0.4}}, "shares_within_0.3_eV_of_the_valence_band_top_percent": {"Se 4p": 90, "Ce 4f": 6, "the rest": 3}, "shares_within_0.3_eV_of_the_conduction_band_bottom_percent": {"Ce 4f": 97, "Se 4p": 2, "the rest": 1}, "shares_of_the_highest_filled_state_percent": {"Se 4p": 96, "the rest": 4}, "shares_of_the_lowest_empty_state_percent": {"Ce 4f": 100}}, "ground_state": {"method": "r²SCAN+rVV10", "program": "our DFT code", "energy_above_hull_meV_per_atom": 0, "magnetic_order": "none"}, "notes_on_the_results": {"notes": ["Part of Ce 5d lies far down, among the s bands, which pull its lower mark down to −11.1 eV, and can pull its centre too, which comes out at −2.72 eV, so neither is given as a value.", "The highest energy at which Cs 5p holds most of the states is −7.72 eV, and the next band begins 5.10 eV above that.", "The remaining notes are on the crystal's structure and ground state.", "At its size, the gap in r²SCAN+rVV10 is typically 20 to 40% too narrow, by our tests, and can be under half the real one.", "Its Ce comes out tetravalent, with no moment, which is doubtful in a compound without N, O, F or Cl: in our tests Ce was trivalent in all 30 such compounds that had a gap and a measured structure, though most of their formulas ask for that. So the real crystal, if it exists, may have moments on Ce, and then a narrower gap or none, whatever the method's usual error."]}, "run_times": {"this_property": ["Our DFT code, r²SCAN+rVV10 single point with density of states (9 atoms, 196 k-points, 1,183-point k-mesh for the density of states): 2.2 min on 16 vCPUs (Intel Xeon)."]}}